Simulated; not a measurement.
{"formula": "CuGaSe2", "space_group": "I-42d", "property": "relaxed structure and ground state", "method": {"name": "PBE", "program": "VASP 6.6.1", "in_general": "The crystal is relaxed with density functional theory in VASP, a plane-wave PAW code, using PBE, a GGA functional, with spin. DFT starts from a learned potential's guess (PET-MAD or PET-OMat) where that lies near the starting structure, and from the starting structure too where the guess goes far. A few collinear magnetic orders are tried wherever a moment survives, and the relaxation keeps the starting symmetry unless such an order lowers it. All this is at 0 K, for perfectly ordered crystals, without zero-point energy, spin–orbit coupling, a Hubbard U or long-range dispersion forces. VASP gives the energies, forces and stresses, and our own optimiser moves the atoms and the cell, with the stress corrected for the finite cutoff."}, "structure": {"cell": {"a": 5.678, "c": 11.265}, "sites": [["Cu", "4a", 0, 0, 0], ["Ga", "4b", 0, 0, 0.5], ["Se", "8d", 0.2438, 0.25, 0.125]], "relaxed_in": "PBE", "starting_structure": "a measured one from the Crystallography Open Database", "before_relaxation": {"space_group": "I-42d", "cell": {"a": 5.619, "c": 11.026}, "sites": [["Cu", "4a", 0, 0, 0], ["Ga", "4b", 0, 0, 0.5], ["Se", "8d", 0.2506, 0.25, 0.125]]}}, "values": {"volume_Å3_per_atom": 22.7, "density_g_per_cm3": 5.33, "formation_energy_eV_per_atom": -0.477, "band_gap_eV": 0.0, "magnetic_order": "none"}, "measured": ["Measured at 293 K: a = 5.619 Å and c = 11.026 Å (Souilah et al., Journal of Solid State Chemistry, 2010; COD 1563485). The relaxed volume is 4.3% larger. In the measured cell, the relaxed fractional coordinates put every atom within 0.04 Å of its measured place."], "notes_on_the_results": {"notes": ["Relaxed CuGaSe₂: space group I-42d, 8 atoms in the primitive cell, 22.70 Å³ per atom, 5.33 g/cm³", "Neighbours: Cu has 4 Se at 2.43 Å [CuSe₄ tetrahedron]. Ga has 4 Se at 2.47 Å [GaSe₄ tetrahedron]. Se has 2 Cu at 2.43 Å and 2 Ga at 2.47 Å. The shortest Cu–Cu distance is 4.00 Å, Cu–Ga 4.00 Å and Ga–Ga 4.00 Å.", "Formation energy: −0.477 eV per atom, from fcc Cu (space group Fm-3m), α-Ga (space group Cmce) and trigonal Se (space group P3_121).", "Magnetism: no moments. No lower state came from starting with parallel spins.", "Band gap (PBE): none, or under 0.05 eV, as the valence and conduction bands touch or nearly do. They are at most 0.01 eV apart, and the search goes no further. The density of states at the Fermi level, averaged over about 0.1 eV, is under 0.02 per eV per atom."]}, "run_times": {"this_calculation": ["VASP, PBE single point, 4 runs (8 atoms): from 21 s (147 k-points, light settings) to 44 s (147 k-points, spin-polarised, light settings) on 16 vCPUs, summing to 2.0 min.", "The learned potential PET-OMat, finite-difference Hessian to precondition DFT's relaxation, 2 runs (8 atoms): 9 to 10 s each on 4 vCPUs (AMD EPYC).", "VASP, PBE relaxation, 2 runs (8 atoms): 23 s (147 k-points, 1 step) and 45 s (75 k-points, 3 steps) on 16 vCPUs (AMD EPYC).", "VASP, PBE single point with band energies, 2 runs (8 atoms, 245 k-points): 33 s (bands at 17 k-points) and 2.5 min (bands at 295 k-points) on 16 vCPUs.", "Together these used 1.7 vCPU-hours."]}}